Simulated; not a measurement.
{"formula": "Y6Fe2Sn", "space_group": "Immm", "property": "Bader charges", "method": {"name": "r²SCAN, with Bader's analysis of the density", "program": "our DFT code", "known_error": "In our tests on over 100 crystals, our DFT code's and VASP's mean charges of an element differed by 0.01 e in the median, and by about 0.3 e at most, in perchlorates, where our DFT code's match a calculation with all the electrons."}, "notes": ["Sites are numbered by element in the order of the structure's list, and are given only where an element's atoms differ by 0.05 e or more.", "A Bader charge is not an oxidation state: in a salt it's usually smaller, and in an alloy it also counts how the atoms share the space.", "Our own script averages the atoms' charges, and gives any maximum of the density on a bond between two like atoms of a non-metal or metalloid to those atoms.", "Electrons between the atoms, as in an electride, count as an atom's unless the density has a maximum there.", "The values leave out spin–orbit coupling.", "The remaining notes are on the crystal's structure and ground state.", "r²SCAN puts the magnetic metals Cr, Fe and Co too low in energy beside many of their compounds, so one that has been made can seem unstable, most of all where that element is among its competing phases.", "r²SCAN can give a metal moments that are too large, or that the real one lacks, and can choose the wrong order."], "caution": "The crystal's structure or ground state is in some doubt; see the notes after the results.", "structure": {"cell": {"a": 9.665, "b": 9.734, "c": 10.13}, "sites": [["Y", "8l", 0, 0.2879, 0.2323], ["Y", "8m", 0.2019, 0, 0.1852], ["Y", "8n", 0.2836, 0.3143, 0], ["Fe", "4g", 0, 0.1159, 0], ["Fe", "4i", 0, 0, 0.3915], ["Sn", "2b", 0, 0.5, 0.5], ["Sn", "2d", 0.5, 0, 0.5]], "relaxed_in": "r²SCAN", "starting_structure": "a calculated one from the Alexandria database"}, "values": {"mean_charges_e": {"Y": 1.07, "Fe": -2.02, "Sn": -2.39}, "charges_of_unlike_sites_e": {"Y1": 0.83, "Y2": 1.17, "Y3": 1.21, "Fe1": -1.9, "Fe2": -2.14, "Sn1": -2.43, "Sn2": -2.36}, "mean_basin_volumes_Å3": {"Y": 22.1, "Fe": 29.3, "Sn": 46.9}}, "ground_state": {"method": "r²SCAN", "program": "our DFT code", "energy_above_hull_meV_per_atom": 70, "magnetic_order": "ferromagnetic", "kind_of_order_is_decided_in_this_method": false}, "notes_on_the_results": {"notes": ["The remaining notes are on the crystal's structure and ground state.", "The crystal's relaxation moved far from the starting structure.", "The magnetic order is undecided, since the lowest states are too close to rank with confidence."]}, "run_times": {"this_property": ["Our DFT code, r²SCAN single point with Bader charges (18 atoms, 192 k-points, spin-polarised): 62 s on 16 vCPUs (AMD EPYC)."]}}